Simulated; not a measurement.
{"formula": "PbO2", "space_group": "P4_2/mnm", "property": "relaxed structure and ground state", "method": {"name": "PBE+D3", "program": "dft", "in_general": "The crystal is relaxed with density functional theory in a plane-wave PAW code, using PBE+D3, with spin. That is PBE, a GGA functional, with the D3(BJ) correction for dispersion forces. DFT starts from a learned potential's guess (PET-MAD or PET-OMat) where that lies near the starting structure, and from the starting structure too where the guess goes far. A few collinear magnetic orders are tried wherever a moment survives, and the relaxation keeps the starting symmetry unless such an order lowers it. All this is at 0 K, for perfectly ordered crystals, without zero-point energy, spin–orbit coupling or a Hubbard U."}, "structure": {"cell": {"a": 5.029, "c": 3.439}, "sites": [["Pb", "2a", 0, 0, 0], ["O", "4f", 0.3076, 0.3076, 0]], "relaxed_in": "PBE+D3", "starting_structure": "a measured one from the Crystallography Open Database", "before_relaxation": {"space_group": "P4_2/mnm", "cell": {"a": 4.958, "c": 3.388}, "sites": [["Pb", "2a", 0, 0, 0], ["O", "4f", 0.3072, 0.3072, 0]]}}, "values": {"volume_Å3_per_atom": 14.49, "density_g_per_cm3": 9.13, "formation_energy_eV_per_atom": -0.862, "band_gap_eV": 0.0, "magnetic_order": "none"}, "measured": ["Measured at an unlisted temperature: a = 4.958 Å and c = 3.388 Å (Bolzan et al., Acta Crystallographica B, 1997; COD 9014175). The relaxed volume is 4.4% larger. In the measured cell, the relaxed fractional coordinates put every atom within 0.01 Å of its measured place."], "notes_on_the_results": {"notes": ["Relaxed PbO₂: space group P4_2/mnm, 6 atoms in the primitive cell, 14.49 Å³ per atom, 9.13 g/cm³", "Neighbours: Pb has 6 O (2 at 2.19 and 4 at 2.20 Å) [PbO₆ octahedron, angles 77 to 103°]. O has 3 Pb (1 at 2.19 and 2 at 2.20 Å). The shortest Pb–Pb distance is 3.44 Å.", "Formation energy: −0.862 eV per atom, from fcc Pb (space group Fm-3m) and O₂ molecules.", "Magnetism: no moments survive from a start with parallel spins.", "Band gap (PBE+D3): none, or under 0.05 eV, as the valence and conduction bands touch or nearly do. The density of states at the Fermi level, averaged over about 0.1 eV, is 0.08 per eV per atom."]}, "run_times": {"this_calculation": ["PBE+D3 single point, 5 runs (6 atoms): from 4 s (175 k-points, light settings) to 8 s (980 k-points) on 4 vCPUs (Intel Xeon), summing to 28 s.", "PBE+D3 relaxation (6 atoms, 192 k-points, 6 steps): 7 s on 4 vCPUs (Intel Xeon).", "PBE+D3 single point with band energies, 4 runs (6 atoms, 504 k-points): from 6 s (bands at 45 k-points) to 15 s (bands at 743 k-points) on 4 vCPUs (Intel Xeon), summing to 36 s.", "s-dftd3, D3 dispersion energies at several volumes (6 atoms): 1 s on 4 vCPUs (Intel Xeon).", "Together these used 4.8 vCPU-minutes."]}}